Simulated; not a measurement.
{"formula": "La2Ni2Ru", "space_group": "C2/c", "property": "electric field gradients and quadrupole couplings", "method": {"name": "r²SCAN", "program": "our DFT code", "known_error": "In our tests on 74 crystals, 83 quadrupole couplings of various elements lay typically 10% from the measured ones, and within 25% four times in five, though small ones can be far off."}, "notes": ["The gradients are for atoms at rest. Vzz is the tensor's principal value of largest size. A coupling is the size of eQVzz/h, for the isotope's tabulated quadrupole moment Q (Stone, IAEA, INDC(NDS)-0833, 2021).", "The gradient at Ni is less sure than the known error says. In our repeats of gradients over 0.3 × 10²¹ V/m² that passed our other checks, our DFT code's and VASP's sizes differed by over a quarter at 17 of 48 sites of Ni and 12 of 44 of Ir, against 4% of all others."], "caution": "Some of these results are doubtful; see the notes after them.", "structure": {"cell": {"a": 8.435, "b": 5.736, "c": 8.448, "beta": 103.48}, "sites": [["La", "8f", 0.1589, 0.1165, 0.1566], ["Ni", "8f", 0.1179, 0.3749, 0.4986], ["Ru", "4e", 0, 0.6195, 0.25]], "relaxed_in": "r²SCAN", "starting_structure": "a calculated one from the Alexandria database"}, "values": {"sites": {"La": {"Vzz_1e21_V_per_m2": 11.6, "asymmetry": 0.42, "Vzz_axis": "at 18° to its shortest bond (to Ru)", "isotope": "139La", "quadrupole_coupling_size_MHz": 57.6, "highest_NQR_line_MHz": 12.1}, "Ni": {"Vzz_1e21_V_per_m2": -3.53, "asymmetry": 0.77, "isotope": "61Ni", "quadrupole_coupling_size_MHz": 13.8, "highest_NQR_line_MHz": 7.57}, "Ru": {"Vzz_1e21_V_per_m2": 8.22, "asymmetry": 0.83, "isotope": "101Ru", "quadrupole_coupling_size_MHz": 91.5, "highest_NQR_line_MHz": 24.9}}}, "ground_state": {"method": "r²SCAN", "program": "our DFT code", "energy_above_hull_meV_per_atom": 45, "magnetic_order": "none"}, "notes_on_the_results": {"notes": ["At Ni and Ru, a coarser mesh of k-points may change the gradient by up to a quarter, or by 0.04 × 10²¹ V/m² where it is small.", "Where the asymmetry is near 1, Vzz's sign and axis say little."]}, "run_times": {"this_property": ["Our DFT code, r²SCAN single point with electric field gradients, 2 runs (10 atoms): 44 s (1,014 k-points) and 98 s (2,048 k-points) on 16 vCPUs (Intel Xeon)."]}}